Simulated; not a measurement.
{"formula": "Y8In", "space_group": "I4/mmm", "property": "relaxed structure and formation energy", "method": {"name": "r²SCAN", "program": "dft", "known_error": "On alloys and other crystals with few anions or none in our tests, it missed measured formation enthalpies by 0.05 eV per atom and volumes by 1.5% on average. Its competing phases and elements may have used any of our builds. Put on one zero, their energies agreed within 0.13 meV per atom in nine of ten, but about one magnetic run in fifty ended in another state."}, "notes": ["DFT took every step of the relaxation. No distortion of lower symmetry was looked for, except any that an order of spins or orbitals brings, so the crystal may be unstable against one.", "The hull is built from a list of measured and predicted phases of these elements, in the same method. Most of those were relaxed by a learned potential and then loosely by DFT, which in a few left the potential's cell as it was.", "In our tests the cohesive energies of 22 transition metals missed by 0.4 eV per atom on average, and a compound carries its elements' errors in proportion.", "The states at the Fermi level are averaged over about 0.1 eV.", "A label such as Y1 counts that element's sites, in the structure's order.", "The formation energy is relative to hcp Y (ferromagnetic in r²SCAN, unlike the real metal; the moments lower that metal by about 40 meV per Y atom) and tetragonal In.", "Our list of phases has no other structure of this formula, so none was compared.", "r²SCAN can give a metal moments that are too large, or that the real one lacks, and can choose the wrong order."], "values": {"formation_energy_eV_per_atom": -0.069, "energy_above_hull_meV_per_atom": 96, "cohesive_energy_eV_per_atom": 4.0, "band_gap_eV": 0.0, "states_at_fermi_level_per_eV_per_atom": 0.84, "unenhanced_sommerfeld_coefficient_mJ_per_K2_per_mol_of_atoms": 1.99, "density_g_per_cm3": 4.78, "volume_Å3_per_atom": 31.89, "magnetic_order": "antiferromagnetic", "kind_of_order_is_decided_in_this_method": true, "net_moment_μB_per_formula_unit": 0.0, "dimensions_of_bonding": 3, "is_polar": false, "nearest_neighbours_Å": {"Y–In": 3.37, "Y–Y": 3.41}, "neighbours": {"Y1": "2 In at 3.37 Å and 12 Y at 3.49 to 4.11 Å", "Y2": "13 Y (8 at 3.41 to 3.49 and 5 at 3.92 to 4.11 Å) and 1 In at 4.07 Å", "In": "8 Y at 3.37 Å [cube]"}, "shortest_distances_of_other_pairs_Å": {"In–In": 3.92}, "lowest_mixture_of_other_formulas": [{"formula": "Y", "share_of_atoms": 0.667}, {"formula": "Y2In", "space_group": "P6_3/mmc", "share_of_atoms": 0.333, "formation_energy_eV_per_atom": -0.495, "structure_is_from": "the Materials Project"}], "energy_above_that_mixture_meV_per_atom": 96, "lower_form_from_a_second_start": {"space_group": "I4/mmm", "cell": {"a": 10.836, "c": 4.882}, "sites": [["Y", "8h", 0.3391, 0.3391, 0], ["Y", "8i", 0.3325, 0, 0], ["In", "2a", 0, 0, 0]]}}, "structure": {"cell": {"a": 12.095, "c": 3.924}, "sites": [["Y", "8h", 0.34, 0.34, 0], ["Y", "8i", 0.3366, 0, 0], ["In", "2a", 0, 0, 0]], "relaxed_in": "r²SCAN", "before_relaxation": {"source": "a calculated one from the Alexandria database", "space_group": "I4/mmm", "cell": {"a": 12.056, "c": 3.884}, "sites": [["Y", "8h", 0.3413, 0.3413, 0], ["Y", "8i", 0.3374, 0, 0], ["In", "2a", 0, 0, 0]]}}, "notes_on_the_results": {"notes": ["Started from a learned potential's guess instead, DFT relaxes the crystal into another form, with space group I4/mmm and 31.85 Å³ per atom, which is 10 meV per atom lower, and which the energy above the hull doesn't count. That form is antiferromagnetic, with moments of up to 0.47 μB within atomic spheres.", "Neighbours in that form: Y1 has 2 In at 3.47 Å and 10 Y at 3.49 to 3.68 Å [cuboctahedron]. Y2 has 11 Y at 3.53 to 3.68 Å and 1 In at 3.60 Å [cuboctahedron]. In has 12 Y (8 at 3.47 and 4 at 3.60 Å) [cuboctahedron].", "The other values and the later notes are of the crystal, and not of that form."]}, "run_times": {"relaxation_and_ground_state": ["The learned potential PET-MAD, first guess at the structure, which DFT may not use (9 atoms): 15 s on 4 vCPUs (AMD EPYC).", "r²SCAN single point, 16 runs (9 atoms): from 9 s (160 k-points, light settings) to 2.1 min (160 k-points, spin-polarised, light settings) on 4 vCPUs (Intel Xeon), summing to 14 min.", "r²SCAN single point, 18 runs (spin-polarised): from 12 s (18 atoms, 80 k-points, light settings) to 3.9 min (36 atoms, 96 k-points) on 16 vCPUs, summing to 16 min.", "r²SCAN relaxation, 6 runs (spin-polarised): from 11 s (9 atoms, 160 k-points, 4 steps) to 2.4 min (36 atoms, 40 k-points, 4 steps) on 16 vCPUs, summing to 4.4 min.", "r²SCAN single point, 2 runs (18 atoms, 80 k-points, spin-polarised, light settings): 53 to 70 s each on 16 vCPUs.", "r²SCAN single point with band energies (9 atoms, 375 k-points, bands at 135 k-points, spin-polarised): 42 s on 16 vCPUs (Intel Xeon).", "Together these used 7.1 vCPU-hours."]}}